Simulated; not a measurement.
{"formula": "Na2BaVSe4", "space_group": "I-42m", "property": "band gap", "method": {"name": "HSE06, without phonons or spin–orbit coupling", "program": "dft", "known_error": "In our tests on 44 magnetic insulators of 3d metals, HSE06 missed the measured gap, mostly an edge of absorption, by 0.7 eV on average, and was usually too wide."}, "notes": ["The least direct gap is taken within one spin.", "HSE06 can open a false gap in a magnetic chalcogenide, pnictide or intermetallic compound of V, Cr, Fe, Co or Ni that is really a metal, or make a real gap far too wide: in one of our tests three times the measured one.", "Coordinates of k are in the reciprocal axes of the conventional cell.", "The remaining notes are on the crystal's structure and ground state.", "Without a U, r²SCAN+rVV10 can turn an insulating sulfide or selenide with moments into a metal, as r²SCAN did GaV₄S₈ in our tests, though most such metals had no gap in HSE06 either.", "r²SCAN+rVV10 can give a metal moments that are too large, or that the real one lacks, and can choose the wrong order."], "caution": "The crystal's structure or ground state is in some doubt; see the notes after the results.", "structure": {"cell": {"a": 7.429, "c": 8.095}, "sites": [["Na", "4d", 0, 0.5, 0.25], ["Ba", "2a", 0, 0, 0], ["V", "2b", 0, 0, 0.5], ["Se", "8i", 0.1882, 0.1882, 0.344]], "relaxed_in": "r²SCAN+rVV10", "starting_structure": "a calculated one from the Alexandria database"}, "values": {"band_gap_eV": 1.25, "gap_type": "indirect", "valence_top_at": "Γ", "conduction_bottom_at": "zone-boundary point k = (0, 0, 1)", "least_direct_gap_eV": 1.57, "least_direct_gap_at": "zone-boundary point k = (0, 0, 1)"}, "ground_state": {"method": "r²SCAN+rVV10", "program": "dft", "energy_above_hull_meV_per_atom": 62, "band_gap_eV": 0.0, "magnetic_order": "ferromagnetic", "kind_of_order_is_decided_in_this_method": false}, "notes_on_the_results": {"notes": ["Both edges belong to the majority spin.", "The structure was relaxed as a metal's, since r²SCAN+rVV10 leaves it no gap.", "The remaining notes are on the crystal's structure and ground state.", "The magnetic order is undecided, since the lowest states are too close to rank with confidence.", "The gap depends on the order: in r²SCAN+rVV10 and on the same k-points, another state, with opposed spins and no net moment, has a gap of 0.27 eV.", "The V ions lie on a symmetry axis and, by a rough count from the net moment, may have their d level partly filled, and no run started from a Jahn–Teller distortion that alternates from ion to ion. So r²SCAN+rVV10 could have missed a gap that needs such a distortion, or an order of the orbitals or charges."]}, "run_times": {"this_property": ["HSE06 single point with band energies (8 atoms, 4×4×4 k-mesh, bands at 1 k-point, spin-polarised): 54 s on 16 vCPUs (Intel Xeon)."]}}